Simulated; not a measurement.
{"formula": "NaCu4Sb2", "space_group": "R-3m", "property": "surface energy and work function", "of": {"face": "(0 1 -1 2)", "terminations": ["Na, with Cu at 0.35 Å beneath it as cut", "Cu, with Cu at 0.66 Å and 2 Sb at 1.41 Å beneath it as cut"]}, "method": {"name": "r²SCAN on a slab", "program": "dft"}, "notes": ["The cut breaks 16.0 Cu–Cu (2.52 to 2.73 Å), 10.7 Cu–Sb (2.58 to 2.86 Å) and 8.0 Na–Sb (3.27 Å) bonds per nm², for the two new faces together.", "The slab's two sides differ, so its energy and stress are their means, and any pair of numbers is in the order of the terminations.", "The slab is bare and stoichiometric. A learned potential (PET-OMat) chose its cut and starting positions, from which r²SCAN relaxed it, with its middle held.", "The values leave out spin–orbit coupling."], "caution": "Some of these results are doubtful; see the notes after them.", "structure": {"cell": {"a": 4.239, "c": 25.432}, "sites": [["Na", "3a", 0, 0, 0], ["Cu", "6c", 0, 0, 0.1431], ["Cu", "6c", 0, 0, 0.4505], ["Sb", "6c", 0, 0, 0.2481]], "relaxed_in": "r²SCAN", "starting_structure": "a calculated one from the Materials Project", "slab": {"atoms": 28, "thickness_A": 14.1, "surface_cell": {"a": 4.24, "b": 8.82, "gamma": 90.0}}}, "values": {"mean_surface_energy_J_per_m2": null, "work_function_eV": null}, "ground_state": {"method": "r²SCAN", "program": "dft", "energy_above_hull_meV_per_atom": 10, "magnetic_order": "none"}, "notes_on_the_results": {"notes": ["More than 3.5 Å below the face, neighbouring atoms move 0.5 Å against each other as the slab relaxes, so it may no longer be a piece of this crystal. So its figures are unreliable, and none is given as a value."], "on_the_method": {"known_error": "None applies, since it gives no value."}}, "run_times": {"this_property": ["The learned potential PET-OMat, first guess at the structure, which DFT may not use (7 atoms): 10 s on 4 vCPUs (AMD EPYC).", "The learned potential PET-OMat, screening and relaxations of candidate slabs, 3 runs (at most 112 atoms): from 79 s (1 face) to 4.6 min (14 faces) on 16 vCPUs, summing to 7.7 min.", "r²SCAN relaxation in a fixed cell, 4 runs (cell with vacuum): from 45 s (28 atoms, 45 k-points, 5 steps) to 1.7 min (56 atoms, 25 k-points, 5 steps) on 16 vCPUs (AMD EPYC), summing to 4.5 min.", "r²SCAN single point, 6 runs: from 47 s (28 atoms, 104 k-points, cell with vacuum) to 2.0 min (56 atoms, 49 k-points, cell with vacuum) on 16 vCPUs, summing to 7.3 min.", "r²SCAN single point, 2 runs (7 atoms): 1.8 min (1,729 k-points) and 1.9 min (1,638 k-points) on 4 vCPUs (AMD EPYC).", "Together these used 5.5 vCPU-hours.", "These runs were for 4 cuts of its faces together."]}}